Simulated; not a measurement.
{"material": "amorphous SiO₂/largely crystalline HfO₂ with an oxide layer of 75% Sr and 25% Ge", "family": "dipole layers between amorphous silica and largely crystalline hafnia", "design": {"dopant": "Ge", "codopant": "Sr", "share": 75}, "added_cations_1e14_per_cm2": {"Ge": 1.81, "Sr": 5.44}, "method": "Learned potentials made this structure. NEP89 quenched the two films, and PET-MAD relaxed them, and then, with every mass set to 25 u, melted the middle of the stack at 5000 K, held it at 3200 K for 4.5 ps, cooled it to 1400 K in 9 ps and then to 100 K, and relaxed it. r²SCAN at 500 eV (PAW, Γ point, dipole correction) then relaxed it for up to 12 steps, towards 0.12 eV/Å. Atoms tagged 0 stayed where the potentials put them, and those tagged 2 moved as one body. The undoped stacks' and crystalline oxides' values were calculated beforehand in the DFT code, with the same PAW files. A threshold shift is the vacuum step of a blank, which is the same stack with a layer of HfO₂, less this stack's.", "check_against_measurements": "This method missed its check: for six elements, differences between mean shifts were 0.32 V off, where 0.25 was allowed and predicting no change gives 0.44. That supports a large change's direction, and not its size. The other quantities are unchecked. No measured shift was compared for Ge. Measured with Sr alone, in other stacks: the most negative of five caps of unknown dose (Kirsch et al., Applied Physics Letters, 2008), whose shifts were 0.25 to 0.6 V in size (Sivasubramani et al., VLSI Symposium 2007).", "limits": "There is no silicon channel, gate metal or fixed charge, and the layer was put at the interface by hand. The potentials have no explicit long-range electrostatics. PET-MAD's energies favour large dipoles more than r²SCAN's do, so it probably exaggerates differences between layers. The slab's free faces can set its gap. The melt's height is fixed by an assumed volume for each oxide, which the added thickness mostly repeats.", "note": "This is one small glass. Its step scatters from glass to glass by 0.6 to 1.2 V, depending on the layer, so only the mean of many is a prediction. A state's shares are as the DFT code divides it among the atoms, and another division would give other shares.", "zero_of_the_shifts": "The blank only adds HfO₂ to HfO₂, which should shift nothing, yet its vacuum step lies 0.26 ± 0.05 V from that of the stack with no layer, for an unknown cause. So the zero of these shifts is unsure by about that much, and those from the blank were mostly more negative than the measured ones.", "threshold_shift_of_all_cells_V": {"mean": -0.923, "standard_error": 0.083, "cells": 128, "mean_from_the_stack_with_no_layer": -0.659}, "r2SCAN": {"vacuum_step_hafnia_less_silica_eV": -0.276, "slab_gap_eV": 3.751, "highest_filled_state_shares": {"Si": 0.0, "O": 0.95, "Hf": 0.01, "Sr": 0.03, "Ge": 0.01}, "lowest_empty_state_shares": {"Si": 0.15, "O": 0.66, "Hf": 0.02, "Sr": 0.12, "Ge": 0.06}, "threshold_shift_V": -1.641, "largest_force_left_eV_per_angstrom": 2.41, "dopants": {"Ge": {"effective_coordination_number": 4.37, "oxygen_bond_angstrom": 1.811, "share_of_its_oxygens_on_Si": 0.22, "share_of_its_oxygens_on_Hf": 0.56}, "Sr": {"effective_coordination_number": 5.47, "oxygen_bond_angstrom": 2.523, "share_of_its_oxygens_on_Si": 0.42, "share_of_its_oxygens_on_Hf": 0.5}}, "Si_O_Si_bridges": 45, "oxygens_on_one_Si": 6, "O_O_bonds": 0}, "structure_from_the_learned_potentials": {"cell_angstrom": [10.5, 10.5, 29.0], "elements": "Si Si O O Si O Si O O O O O Si O O O Si O O O O Si O O Si O O O O O Si O O O O O O Si O O Si O O O Si O O O O O O Si O Si O O O Si O Si Si O Si Si Si Si Si O Si O Si O O O O Hf O Hf O O Hf O O Hf Hf Hf O Hf Hf O Hf O O O O O O O O Hf Hf O O O Hf Hf O Hf O O O O O Hf O O Hf Hf O O O Hf O O O O O Hf O O O Hf Hf O O O O Hf Hf Hf O O O O O O Sr O Sr O O O Sr O Ge O Sr Sr O Ge Sr O", "tags": "111011001010100101001111001110011000111011100111001000000111101000000110222122221111121121111222212122212212221121122211112111211122212211212121111111111111111111", "positions_angstrom": [[3.317, 7.309, 12.85], [0.603, 4.5, 11.727], [9.448, 7.711, 9.982], [8.092, 8.083, 7.74], [0.166, 2.735, 9.13], [2.045, 7.035, 13.797], [3.524, 4.917, 7.765], [3.116, 3.634, 6.821], [3.23, 0.591, 10.651], [4.098, 6.416, 5.273], [4.855, 4.052, 11.647], [0.769, 2.7, 5.844], [2.315, 10.041, 11.516], [2.774, 8.664, 6.243], [2.64, 6.227, 7.406], [7.484, 1.284, 9.786], [5.498, 5.743, 5.905], [0.096, 3.958, 10.208], [1.29, 6.825, 5.317], [4.812, 10.078, 5.837], [5.488, 10.122, 10.18], [4.283, 5.278, 10.663], [10.359, 3.932, 13.102], [6.079, 1.702, 11.894], [6.309, 0.128, 6.031], [5.06, 5.32, 7.412], [1.488, 0.771, 12.334], [5.696, 5.875, 10.043], [3.465, 4.697, 9.37], [6.863, 2.955, 7.475], [2.055, 2.389, 6.8], [5.001, 1.865, 9.027], [2.11, 2.953, 14.667], [10.346, 6.828, 7.658], [1.585, 2.335, 8.358], [8.13, 5.674, 8.753], [0.933, 9.612, 10.747], [8.446, 9.603, 12.907], [3.561, 6.489, 11.443], [6.619, 6.899, 5.849], [0.162, 0.47, 11.334], [10.329, 1.445, 10.098], [7.905, 6.225, 11.385], [3.594, 10.123, 8.272], [2.75, 7.057, 6.012], [6.828, 3.702, 13.409], [7.24, 3.845, 10.64], [9.471, 0.254, 12.366], [6.418, 1.572, 5.272], [9.166, 7.465, 5.418], [7.86, 9.88, 14.36], [3.431, 10.082, 6.666], [10.021, 4.987, 5.907], [7.791, 7.989, 6.132], [2.642, 0.963, 6.302], [6.151, 4.342, 5.298], [6.517, 0.387, 7.616], [6.64, 0.464, 10.943], [4.593, 7.214, 13.806], [4.308, 0.439, 9.449], [6.355, 3.361, 11.944], [9.66, 3.036, 7.827], [7.234, 5.402, 10.131], [9.029, 7.041, 8.579], [10.364, 6.546, 6.048], [6.956, 3.012, 5.841], [6.589, 1.735, 8.502], [8.534, 3.008, 5.445], [9.867, 3.431, 6.252], [0.041, 6.074, 11.784], [9.304, 7.046, 11.446], [7.341, 9.453, 5.579], [6.019, 7.431, 23.722], [8.411, 9.18, 21.714], [3.211, 0.43, 23.669], [5.617, 3.899, 18.046], [5.69, 2.181, 21.911], [9.828, 0.427, 22.2], [6.018, 0.432, 23.722], [3.162, 9.182, 21.712], [0.389, 7.547, 18.198], [6.865, 2.229, 17.8], [1.852, 7.46, 19.581], [3.098, 2.055, 19.576], [0.083, 3.888, 18.036], [7.163, 9.18, 23.299], [9.765, 1.825, 14.971], [8.147, 2.193, 19.535], [4.577, 7.431, 22.195], [1.516, 2.288, 18.302], [3.003, 9.233, 19.551], [0.196, 4.279, 16.002], [9.596, 7.463, 20.064], [5.69, 5.68, 21.91], [3.161, 2.182, 21.713], [0.769, 0.428, 23.725], [3.161, 5.684, 21.713], [6.81, 5.671, 17.996], [8.459, 3.932, 23.674], [8.205, 5.68, 19.56], [1.915, 5.678, 23.3], [6.018, 3.932, 23.724], [0.44, 9.18, 21.912], [4.42, 9.205, 18.091], [7.164, 5.68, 23.3], [1.914, 2.179, 23.3], [1.722, 9.482, 17.904], [7.164, 2.18, 23.3], [0.769, 3.929, 23.728], [3.21, 3.931, 23.668], [7.08, 7.43, 19.837], [4.363, 7.47, 20.048], [8.411, 2.182, 21.716], [5.688, 7.393, 18.314], [1.734, 4.872, 18.523], [3.211, 7.431, 23.671], [9.827, 7.428, 22.2], [4.578, 3.932, 22.196], [4.357, 0.421, 20.026], [9.616, 3.901, 19.962], [7.056, 3.901, 19.735], [3.085, 5.788, 19.609], [0.439, 5.679, 21.913], [5.288, 4.108, 16.149], [9.725, 9.247, 18.108], [9.591, 0.427, 20.088], [0.438, 2.179, 21.915], [5.704, 0.426, 18.123], [4.111, 3.919, 19.938], [1.822, 0.414, 19.986], [0.771, 7.429, 23.725], [1.916, 9.178, 23.299], [9.827, 3.928, 22.201], [7.294, 9.772, 11.777], [8.46, 7.431, 23.675], [8.46, 0.429, 23.673], [7.084, 0.391, 19.622], [8.296, 9.122, 19.581], [4.578, 0.432, 22.197], [0.413, 0.494, 18.534], [5.689, 9.182, 21.909], [9.521, 2.063, 18.034], [8.411, 5.683, 21.715], [9.181, 8.134, 12.668], [8.172, 7.556, 15.546], [4.366, 2.036, 18.031], [6.343, 5.863, 14.776], [3.126, 8.939, 12.315], [3.27, 2.466, 12.706], [9.648, 5.79, 18.094], [1.324, 7.065, 16.552], [6.139, 10.47, 16.143], [3.28, 8.436, 15.84], [4.23, 5.877, 17.977], [0.372, 3.053, 14.64], [7.102, 8.992, 17.868], [7.445, 1.886, 15.174], [10.334, 6.596, 14.695], [5.617, 7.737, 16.239], [7.054, 8.862, 15.95], [2.798, 4.86, 16.046], [2.146, 4.238, 11.815]]}, "structure_after_r2SCAN": {"cell_angstrom": [10.5, 10.5, 29.0], "elements": "Si Si O O Si O Si O O O O O Si O O O Si O O O O Si O O Si O O O O O Si O O O O O O Si O O Si O O O Si O O O O O O Si O Si O O O Si O Si Si O Si Si Si Si Si O Si O Si O O O O Hf O Hf O O Hf O O Hf Hf Hf O Hf Hf O Hf O O O O O O O O Hf Hf O O O Hf Hf O Hf O O O O O Hf O O Hf Hf O O O Hf O O O O O Hf O O O Hf Hf O O O O Hf Hf Hf O O O O O O Sr O Sr O O O Sr O Ge O Sr Sr O Ge Sr O", "tags": "111011001010100101001111001110011000111011100111001000000111101000000110222122221111121121111222212122212212221121122211112111211122212211212121111111111111111111", "positions_angstrom": [[2.961, 7.354, 12.569], [0.512, 4.341, 11.742], [9.57, 7.573, 10.001], [8.092, 8.083, 7.74], [0.17, 2.734, 9.092], [1.45, 7.332, 13.086], [3.524, 4.917, 7.765], [3.116, 3.634, 6.821], [3.229, 0.727, 10.584], [4.098, 6.416, 5.273], [4.881, 4.241, 11.663], [0.769, 2.7, 5.844], [2.367, 10.117, 11.428], [2.774, 8.664, 6.243], [2.64, 6.227, 7.406], [7.473, 1.314, 9.794], [5.498, 5.743, 5.905], [0.141, 3.94, 10.159], [1.29, 6.825, 5.317], [4.812, 10.078, 5.837], [5.47, 10.179, 10.19], [4.228, 5.368, 10.591], [10.506, 3.221, 12.874], [6.016, 1.836, 11.834], [6.309, 0.128, 6.031], [5.06, 5.32, 7.412], [1.52, 0.785, 12.285], [5.604, 5.952, 9.899], [3.434, 4.636, 9.353], [6.863, 2.955, 7.475], [2.055, 2.389, 6.8], [4.995, 1.897, 8.971], [2.382, 3.064, 14.561], [10.346, 6.828, 7.658], [1.585, 2.335, 8.358], [8.13, 5.674, 8.753], [1.014, 9.674, 10.629], [8.507, 9.709, 12.805], [3.478, 6.648, 11.192], [6.619, 6.899, 5.849], [0.223, 0.511, 11.233], [10.32, 1.435, 9.999], [7.657, 6.416, 11.311], [3.594, 10.123, 8.272], [2.75, 7.057, 6.012], [7.015, 3.853, 13.28], [7.186, 3.932, 10.539], [9.498, 0.322, 12.201], [6.418, 1.572, 5.272], [9.166, 7.465, 5.418], [8.11, 10.308, 14.227], [3.431, 10.082, 6.666], [10.021, 4.987, 5.907], [7.791, 7.989, 6.132], [2.642, 0.963, 6.302], [6.151, 4.342, 5.298], [6.517, 0.387, 7.616], [6.597, 0.551, 10.964], [3.965, 6.911, 13.755], [4.314, 0.482, 9.412], [6.379, 3.481, 11.898], [9.66, 3.036, 7.827], [7.127, 5.486, 10.055], [9.029, 7.041, 8.579], [10.364, 6.546, 6.048], [6.956, 3.012, 5.841], [6.589, 1.735, 8.502], [8.534, 3.008, 5.445], [9.867, 3.431, 6.252], [-0.444, 5.692, 11.989], [9.184, 6.978, 11.46], [7.341, 9.453, 5.579], [5.964, 8.053, 23.01], [8.356, 9.802, 21.002], [3.156, 1.052, 22.957], [5.475, 4.482, 17.463], [5.635, 2.802, 21.198], [9.773, 1.048, 21.488], [5.963, 1.053, 23.01], [3.106, 9.803, 21.0], [0.332, 8.19, 17.578], [6.717, 2.831, 17.192], [1.778, 8.107, 18.971], [2.948, 2.667, 18.874], [-0.024, 4.503, 17.484], [7.107, 9.802, 22.587], [10.515, 1.574, 15.525], [8.019, 2.784, 18.897], [4.522, 8.052, 21.483], [1.362, 2.951, 17.602], [2.89, 9.878, 18.862], [0.112, 4.489, 15.394], [9.532, 8.059, 19.334], [5.635, 6.302, 21.198], [3.106, 2.803, 21.0], [0.714, 1.049, 23.013], [3.106, 6.305, 21.001], [6.675, 6.264, 17.311], [8.404, 4.553, 22.962], [8.094, 6.3, 18.849], [1.859, 6.299, 22.588], [5.963, 4.553, 23.011], [0.384, 9.801, 21.2], [4.289, 9.832, 17.405], [7.109, 6.301, 22.588], [1.859, 2.8, 22.588], [1.584, 9.983, 17.171], [7.108, 2.801, 22.588], [0.714, 4.55, 23.016], [3.154, 4.552, 22.956], [7.001, 8.03, 19.157], [4.304, 8.106, 19.361], [8.356, 2.803, 21.003], [5.561, 7.99, 17.65], [1.584, 5.493, 18.022], [3.156, 8.052, 22.959], [9.771, 8.05, 21.488], [4.523, 4.553, 21.484], [4.245, 1.049, 19.348], [9.518, 4.53, 19.312], [6.975, 4.53, 19.091], [3.0, 6.43, 18.937], [0.384, 6.3, 21.201], [5.087, 4.639, 15.605], [9.583, 9.828, 17.347], [9.538, 1.059, 19.294], [0.383, 2.8, 21.203], [5.557, 1.051, 17.445], [4.048, 4.54, 19.225], [1.695, 1.027, 19.103], [0.715, 8.05, 23.013], [1.86, 9.799, 22.587], [9.772, 4.55, 21.489], [7.236, 9.866, 11.823], [8.405, 8.052, 22.962], [8.405, 1.051, 22.96], [6.976, 0.966, 18.932], [8.227, 9.744, 18.884], [4.523, 1.054, 21.485], [0.268, 1.126, 17.549], [5.634, 9.803, 21.197], [9.281, 2.76, 17.332], [8.356, 6.304, 21.003], [9.164, 8.216, 12.532], [7.92, 7.977, 14.964], [4.205, 2.613, 17.352], [6.223, 6.26, 14.342], [3.244, 9.064, 12.225], [3.328, 2.57, 12.548], [9.522, 6.387, 17.313], [1.281, 7.534, 15.99], [6.098, 11.099, 15.526], [3.051, 9.061, 15.291], [4.093, 6.528, 17.291], [0.68, 2.955, 14.592], [7.0, 9.541, 17.218], [7.962, 2.232, 15.031], [10.056, 6.832, 14.557], [5.429, 8.382, 15.55], [6.928, 9.384, 15.387], [2.807, 5.403, 15.365], [2.088, 4.444, 11.85]]}, "run_times": ["melt and quench of 2 cells with the learned potential PET-MAD, 64 runs (162 atoms): 2,434 to 6,188 s each on 4 vCPUs (AMD EPYC, Intel Xeon).", "r²SCAN relaxation, 128 runs (162 atoms): 106 to 1,242 s each on 16 vCPUs (AMD EPYC, Intel Xeon).", "HSE06 single point, 4 runs (162 atoms): 413 to 866 s each on 16 vCPUs (AMD EPYC, Intel Xeon)."]}